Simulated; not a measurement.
{"material": "GaN with Zn on 16.7% of the cation sites and Hf on 16.7% of the cation sites, as a (0001) film at +2% biaxial strain", "series": ["GaN with 8 X on cation sites and 8 Hf on cation sites, in a cell of 48 formula units, as a film at +2% strain: the element X changes", "GaN with 8 Zn on cation sites and 8 X on cation sites, in a cell of 48 formula units, as a film at +2% strain: the element X changes", "GaN with n Zn on cation sites and n Hf on cation sites, in a cell of 48 formula units, as a film at +2% strain: the number n changes", "GaN with 8 Zn on cation sites and 8 Hf on cation sites, in a cell of 48 formula units, as a film: the strain changes"], "method": "Plane-wave PAW DFT in our DFT code, with static nuclei, in a neutral periodic cell of 48 formula units, Ga32Zn8Hf8N48. Structures were searched with the learned potential PET-MAD, which also proposed the steps, and relaxed on r²SCAN+rVV10's forces at the k-point (¼, ¼, ¼). Values in r²SCAN, PBEsol and LDA are each relaxed again in that functional, on its own lattice, and HSE06's are single points on the r²SCAN+rVV10 structures. Energies, gaps and charges are taken on four k-points that include Γ, after a search for lower electronic states, which also tries spin in the main method, and in the others if the gap is narrow. A gap is between the last filled and the first empty level there, a defect's included. The smooth cutoff is centred at 570 eV, or 510 eV in HSE06. The film is a bulk cell with no surfaces, whose plane is held at this strain from the same composition's stress-free wurtzite phase (positive is tensile). Its height is free. The cations are in one fixed quasi-random arrangement. Coordinations are Hoppe's effective ones, with their weighted bond lengths. The layered structure is the wurtzite's own cell, relaxed with each column's mean buckling held at zero, so it needn't be a minimum. Two cells' levels are lined up by the mean electrostatic potential at their N atoms. There is no vibrational, surface or interface energy.", "known_errors": ["The checks against measurements give mean differences, for r²SCAN+rVV10 unless another method is named. Our marks were set beforehand. A value's is in brackets, and changes between compositions or stresses have to be within 50% of their size, with 80% going the right way.", "The lattice constant a, against AlScN and GaScN films: 0.8% off on 13 values (mark 1%); the changes are 31% off; 9 of 9 go the right way. This met our marks.", "The ratio c/a, against AlScN, AlBN, GaScN and ZnMgO films: 0.9% off on 20 values (mark 1.5%); the changes are 33% off; 12 of 12 go the right way. This met our marks.", "The HSE06 gap, against AlScN, AlBN, AlYN and ZnMgO films: 12% off on 13 values (mark 10%); the changes are 39% off; 7 of 8 go the right way. This missed our marks.", "The dopant's share past which rock salt is lower than wurtzite, against where it first appears in films: 33% off on 4 values (mark 25%). This missed our marks. It's 49% against 35 to 40% in AlScN, 37% against 58% in ZnMgO, and 19% against 30% in AlCrN.", "Other dopants weren't checked, nor the effects of vacancies or strain.", "VASP's r²SCAN+rVV10 differs by 1% on 7 energies (of 339 meV per formula unit on average).", "In undoped crystals, on 33 energies (of 350 meV per formula unit on average), the differences from the RPA are 3% for r²SCAN+rVV10, 5% for r²SCAN, 9% for PBEsol, 6% for LDA and 4% for HSE06.", "A doped cell's stress-free phases are searched twice, the second time harder. So a lower form may remain.", "Another quasi-random arrangement of the dopants changed 36 energies between phases by 5% on average, and 27 meV per formula unit at most."], "energy_over_the_wurtzite_phase_meV_per_formula_unit": {"layered hexagonal (held flat)": {"r²SCAN+rVV10": 284.4, "r²SCAN": 288.6, "PBEsol": 268.2, "LDA": 280.0, "HSE06": 296.3, "methods_agree_on_the_sign": "yes"}}, "lowest_of_these": {"r²SCAN+rVV10": "wurtzite", "r²SCAN": "wurtzite", "PBEsol": "wurtzite", "LDA": "wurtzite", "HSE06": "wurtzite"}, "changes": {"from": "GaN with Zn on 16.7% of the cation sites and Hf on 16.7% of the cation sites, as a (0001) film at 0% biaxial strain", "the layered hexagonal (held flat) phase's energy over the wurtzite phase's, in meV per formula unit": {"r²SCAN+rVV10": -89.2, "r²SCAN": -83.0, "PBEsol": -84.8, "LDA": -90.9, "HSE06": -85.1, "methods_agree_on_the_sign": "yes"}, "the wurtzite phase's gap, in eV": {"r²SCAN+rVV10": -0.04, "r²SCAN": -0.04, "PBEsol": -0.03, "LDA": -0.04, "HSE06": -0.04, "methods_agree_on_the_sign": "too close to tell"}, "the wurtzite phase's last filled and first empty levels, in eV": {"HSE06": [-0.07, -0.12]}}, "phases": {"wurtzite": {"search": "PET-MAD relaxed 17 starts, of which 17 kept this phase, and r²SCAN+rVV10 refined 1.", "r²SCAN+rVV10": {"a_A": 3.324, "c_A": 5.122, "c_over_a": 1.541, "mean_u": 0.3894, "least_and_most_buckling_of_a_column_A": [0.39, 0.64], "volume_per_cation_site_A3": 24.5, "by_element": {"Ga": {"coordination": 3.9, "bond_A": 1.967, "bader_charge_e": 1.65}, "Zn": {"coordination": 3.9, "bond_A": 2.054, "bader_charge_e": 1.11}, "Hf": {"coordination": 4.0, "bond_A": 2.06, "bader_charge_e": 2.35}, "N": {"coordination": 3.9, "bond_A": 1.996, "bader_charge_e": -1.68}}, "mean_stress_in_the_plane_GPa": 6.3}, "r²SCAN": {"a_A": 3.331, "c_A": 5.141}, "PBEsol": {"a_A": 3.326, "c_A": 5.128}, "LDA": {"a_A": 3.294, "c_A": 5.078}, "gap_eV": {"r²SCAN+rVV10": 1.64, "r²SCAN": 1.65, "PBEsol": 1.24, "LDA": 1.41, "HSE06": 2.5}}, "layered hexagonal (held flat)": {"r²SCAN+rVV10": {"a_A": 3.324, "c_A": 4.821, "c_over_a": 1.45, "mean_u": 0.5, "least_and_most_buckling_of_a_column_A": [0.0, 0.0], "volume_per_cation_site_A3": 23.06, "by_element": {"Ga": {"coordination": 3.3, "bond_A": 1.911, "bader_charge_e": 1.69}, "Zn": {"coordination": 3.2, "bond_A": 1.974, "bader_charge_e": 1.12}, "Hf": {"coordination": 4.2, "bond_A": 2.061, "bader_charge_e": 2.36}, "N": {"coordination": 3.4, "bond_A": 1.943, "bader_charge_e": -1.7}}, "mean_stress_in_the_plane_GPa": -7.9}, "r²SCAN": {"a_A": 3.331, "c_A": 4.857}, "PBEsol": {"a_A": 3.326, "c_A": 4.831}, "LDA": {"a_A": 3.294, "c_A": 4.782}, "gap_eV": {"r²SCAN+rVV10": 1.61, "r²SCAN": 1.61, "PBEsol": 1.19, "LDA": 1.38, "HSE06": 2.47}, "last_filled_and_first_empty_levels'_shifts_from_the_wurtzite_phase_eV": {"HSE06": [0.3, 0.27]}}}, "r²SCAN+rVV10_structure_of_the_wurtzite_phase": {"cell_A": [[9.971, 0.0, 0.0], [0.0, 11.514, 0.0], [0.0, 0.0, 10.245]], "fractional_positions": {"Ga": "0.9934 0.0060 0.9993; 0.1667 0.2418 0.0024; 0.0032 0.1626 0.2517; 0.9951 0.0042 0.5029; 0.1648 0.2462 0.5042; 0.9999 0.1697 0.7506; 0.1709 0.4098 0.7487; 0.9983 0.6735 0.2545; 0.1642 0.9283 0.2511; 0.9982 0.4963 0.5115; 0.9890 0.6679 0.7475; 0.1668 0.9342 0.7523; 0.3296 0.1646 0.2541; 0.5020 0.4040 0.2525; 0.5024 0.2428 0.5102; 0.3371 0.4942 0.0028; 0.5064 0.7557 0.9915; 0.5006 0.9278 0.2546; 0.5094 0.7585 0.5071; 0.4973 0.9175 0.7522; 0.8314 0.2395 0.9975; 0.6657 0.1584 0.2536; 0.6671 0.9981 0.5025; 0.8325 0.2440 0.5046; 0.6684 0.1614 0.7474; 0.8264 0.4120 0.7493; 0.6598 0.5005 0.9928; 0.8338 0.9241 0.2528; 0.6701 0.4992 0.5088; 0.8309 0.7552 0.5037; 0.6680 0.6681 0.7540; 0.8331 0.9212 0.7546", "Zn": "0.1669 0.4068 0.2524; 0.3374 0.0004 0.0015; 0.3380 0.0062 0.5018; 0.3320 0.1612 0.7470; 0.5021 0.4143 0.7464; 0.3421 0.6640 0.7550; 0.6672 0.9932 0.9993; 0.8282 0.7611 0.9990", "Hf": "0.0002 0.4968 0.9877; 0.1611 0.7600 0.9775; 0.1677 0.7573 0.5118; 0.4992 0.2458 0.9864; 0.3330 0.6695 0.2270; 0.3347 0.4957 0.4947; 0.8363 0.4105 0.2479; 0.6712 0.6699 0.2415", "N": "0.9980 0.0024 0.1921; 0.1635 0.2421 0.1920; 0.9974 0.1672 0.4421; 0.1568 0.4152 0.4500; 0.9976 0.0056 0.6917; 0.1585 0.2513 0.6917; 0.9984 0.1711 0.9418; 0.1764 0.4115 0.9431; 0.9976 0.5101 0.1885; 0.1557 0.7580 0.1875; 0.9977 0.6640 0.4488; 0.1531 0.9195 0.4410; 0.9970 0.4986 0.7048; 0.1588 0.7552 0.7132; 0.9927 0.6652 0.9377; 0.1573 0.9310 0.9415; 0.3326 0.0004 0.2029; 0.5026 0.2440 0.1923; 0.3334 0.1785 0.4425; 0.5134 0.4109 0.4433; 0.3337 0.9914 0.6935; 0.5083 0.2449 0.6975; 0.3255 0.1680 0.9463; 0.4985 0.4218 0.9481; 0.3426 0.4928 0.2011; 0.5043 0.7613 0.1904; 0.3383 0.6727 0.4347; 0.5086 0.9142 0.4423; 0.3258 0.4984 0.6896; 0.5075 0.7496 0.6937; 0.3370 0.6635 0.9718; 0.4990 0.9109 0.9392; 0.6677 0.9994 0.1991; 0.8332 0.2399 0.1915; 0.6684 0.1648 0.4442; 0.8348 0.4154 0.4477; 0.6679 0.9979 0.6916; 0.8331 0.2498 0.6932; 0.6744 0.1642 0.9372; 0.8230 0.4101 0.9476; 0.6633 0.4934 0.1909; 0.8411 0.7578 0.2020; 0.6693 0.6650 0.4424; 0.8341 0.9176 0.4447; 0.6746 0.5052 0.6952; 0.8311 0.7530 0.6928; 0.6640 0.6632 0.9484; 0.8407 0.9220 0.9397"}}, "run_times": ["one phase's search with PET-MAD, and its r²SCAN+rVV10 relaxations in our DFT code, 2 runs (96 atoms): 122 to 234 s each on 8 vCPUs (AMD EPYC).", "one phase's r²SCAN+rVV10 relaxations in our DFT code as a clamped film, with starts and steps from PET-MAD (96 atoms): 149 s on 8 vCPUs (AMD EPYC).", "one route's r²SCAN+rVV10 relaxations and elastic bands in our DFT code, with starts and steps from PET-MAD (96 atoms): 832 s on 8 vCPUs (AMD EPYC 9755).", "r²SCAN+rVV10 single points in our DFT code, with a search for lower electronic states and Bader charges (96 atoms): 981 s on 8 vCPUs (AMD EPYC 9755).", "the phases, bands and saddle relaxed again in r²SCAN, in our DFT code, with steps from PET-MAD (96 atoms): 637 s on 8 vCPUs (AMD EPYC 9755).", "r²SCAN single points in our DFT code, with a search for lower electronic states (96 atoms): 377 s on 8 vCPUs (AMD EPYC 9755).", "the phases, bands and saddle relaxed again in PBEsol, in our DFT code, with steps from PET-MAD (96 atoms): 571 s on 8 vCPUs (AMD EPYC 9755).", "PBEsol single points in our DFT code, with a search for lower electronic states (96 atoms): 77 s on 8 vCPUs (AMD EPYC 9755).", "the phases, bands and saddle relaxed again in LDA, in our DFT code, with steps from PET-MAD (96 atoms): 630 s on 8 vCPUs (AMD EPYC 9755).", "LDA single points in our DFT code, with a search for lower electronic states (96 atoms): 90 s on 8 vCPUs (AMD EPYC 9755).", "HSE06 single points in our DFT code, with a search for lower electronic states (96 atoms): 35 s on one H100."]}